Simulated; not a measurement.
{"formula": "Sc3HfRh2", "space_group": "Pmc2_1", "property": "relaxed structure and formation energy", "method": {"name": "r²SCAN", "program": "dft", "known_error": "On alloys and other crystals with few anions or none in our tests, it missed measured formation enthalpies by 0.05 eV per atom and volumes by 1.5% on average. Its competing phases and elements may have used any of our builds. Put on one zero, their energies agreed within 0.13 meV per atom in nine of ten, but about one magnetic run in fifty ended in another state."}, "notes": ["A learned potential took the relaxation's first steps, and DFT finished it. No distortion of lower symmetry was looked for, except any that an order of spins or orbitals brings, so the crystal may be unstable against one.", "The values with spin–orbit coupling rest on a further run, with no atom moved. All the others leave it out.", "The hull is built from a list of measured and predicted phases of these elements, in the same method. Most of those were relaxed by a learned potential and then loosely by DFT, which in a few left the potential's cell as it was.", "In our tests the cohesive energies of 22 transition metals missed by 0.4 eV per atom on average, and a compound carries its elements' errors in proportion.", "The states at the Fermi level are averaged over about 0.1 eV.", "A label such as Sc1 counts that element's sites, in the structure's order.", "The formation energy is relative to hcp Sc (ferromagnetic in r²SCAN, unlike the real metal; the moments lower that metal by about 40 meV per Sc atom), hcp Hf and fcc Rh.", "Our list of phases has no other structure of this formula, so none was compared."], "structure": {"cell": {"a": 4.489, "b": 8.147, "c": 6.433}, "sites": [["Sc", "2a", 0, 0.0803, 0], ["Sc", "2a", 0, 0.3291, 0.3697], ["Sc", "2b", 0.5, 0.1691, 0.6616], ["Hf", "2b", 0.5, 0.4264, 0.0288], ["Rh", "2a", 0, 0.3484, 0.7866], ["Rh", "2b", 0.5, 0.1639, 0.2471]], "relaxed_in": "r²SCAN", "before_relaxation": {"source": "a calculated one from the Alexandria database", "space_group": "Pmc2_1", "cell": {"a": 4.473, "b": 8.192, "c": 6.47}, "sites": [["Sc", "2a", 0, 0.0777, 0], ["Sc", "2a", 0, 0.3277, 0.3701], ["Sc", "2b", 0.5, 0.1702, 0.6638], ["Hf", "2b", 0.5, 0.4268, 0.0309], ["Rh", "2a", 0, 0.3495, 0.7868], ["Rh", "2b", 0.5, 0.1616, 0.2482]]}}, "values": {"formation_energy_eV_per_atom": -0.675, "energy_above_hull_meV_per_atom": 51, "cohesive_energy_eV_per_atom": 5.56, "band_gap_eV": 0.0, "states_at_fermi_level_per_eV_per_atom": 0.85, "unenhanced_sommerfeld_coefficient_mJ_per_K2_per_mol_of_atoms": 2.0, "density_g_per_cm3": 7.33, "volume_Å3_per_atom": 19.6, "magnetic_order": "none", "formation_energy_with_spin_orbit_eV_per_atom": -0.675, "band_gap_with_spin_orbit_eV": 0.0, "states_at_fermi_level_with_spin_orbit_per_eV_per_atom": 0.87, "dimensions_of_bonding": 3, "is_polar": true, "nearest_neighbours_Å": {"Hf–Rh": 2.56, "Sc–Rh": 2.58}, "neighbours": {"Sc1": "5 Rh (1 at 2.58, 2 at 2.83 and 2 at 3.41 Å) and 8 Sc at 3.13 to 3.47 Å", "Sc2": "4 Rh (1 at 2.68, 1 at 2.69 and 2 at 2.73 Å), 4 Sc (1 at 3.13, 2 at 3.20 and 1 at 3.44 Å) and 4 Hf (2 at 3.17 and 2 at 3.24 Å)", "Sc3": "4 Rh (1 at 2.67, 1 at 2.77 and 2 at 2.80 Å), 2 Hf at 3.16 and 3.40 Å and 6 Sc (4 at 3.20 and 2 at 3.21 Å)", "Hf": "5 Rh (1 at 2.56, 2 at 2.81 and 2 at 3.34 Å), 6 Sc at 3.16 to 3.40 Å and 2 Hf at 3.43 Å", "Rh1": "5 Sc at 2.58 to 2.80 Å and 4 Hf (2 at 2.81 and 2 at 3.34 Å)", "Rh2": "1 Hf at 2.56 Å and 8 Sc (6 at 2.67 to 2.83 and 2 at 3.41 Å)"}, "lowest_mixture_of_other_formulas": [{"formula": "ScRh", "space_group": "Pm-3m", "share_of_atoms": 0.476, "formation_energy_eV_per_atom": -1.075, "structure_is_from": "the Materials Project"}, {"formula": "Sc11Rh4", "space_group": "Fm-3m", "share_of_atoms": 0.357, "formation_energy_eV_per_atom": -0.601, "structure_is_by_analogy": true}, {"formula": "Hf", "share_of_atoms": 0.167}], "energy_above_that_mixture_meV_per_atom": 51}, "notes_on_the_results": {"notes": ["No lower state came from starting with parallel or opposed spins."]}, "run_times": {"relaxation_and_ground_state": ["The learned potential PET-MAD, first guess at the structure, which DFT may not use (12 atoms): 12 s on 4 vCPUs (AMD EPYC).", "r²SCAN single point, 13 runs (12 atoms): from 28 s (144 k-points, light settings) to 74 s (54 k-points, spin-polarised) on 4 vCPUs, summing to 12 min.", "r²SCAN single point, 9 runs (12 atoms): from 14 s to 26 s (both of those: 144 k-points, spin-polarised, light settings) on 16 vCPUs, summing to 2.6 min.", "r²SCAN relaxation (12 atoms, 168 k-points, 7 steps): 21 s on 16 vCPUs (AMD EPYC).", "r²SCAN single point with band energies (12 atoms, 200 k-points, bands at 192 k-points): 27 s on 16 vCPUs (AMD EPYC).", "r²SCAN single point with density of states (12 atoms, 108 k-points, 864-point k-mesh for the density of states): 20 s on 16 vCPUs (AMD EPYC).", "r²SCAN+SOC single point with density of states (12 atoms, 108 k-points, 864-point k-mesh for the density of states): 59 s on 16 vCPUs (AMD EPYC).", "Together these used 2.1 vCPU-hours."]}}